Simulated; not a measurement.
{"material": "amorphous Lu₀.₆Sr₀.₄O₀.₇₉N₀.₃₄ on GaN", "family": "amorphous insulators on GaN and silicon carbide", "design": {"channel": "GaN", "host": "Lu", "guest": "Sr", "share": 0.4, "nitrogen": 0.3}, "what": "one periodic stack of amorphous Lu₀.₆Sr₀.₄O₀.₇₉N₀.₃₄ and GaN(0001), with two interfaces", "formula": "Ga120Lu30Sr20H18N140O44", "method": "Quenched from the melt with the learned potential PET-MAD, and partly relaxed in r²SCAN with the channel's inner planes held. The barriers use this stack's line-up, HSE06 edges for the channel, and dielectric-dependent PBE0 edges for the vibrating glass. The channel is two mirrored halves, whose backs are capped with hydrogen and face each other across a gap.", "check_against_measurements": {"summary": "Barriers for holes were compared with 18 photoemission values from three groups, mostly of simple oxides on GaN. A change of insulator within one group's values was 0.63 eV off, against 1.03 eV for predicting no change, but among the metal oxides alone it was hardly better than predicting no change. Barriers for electrons failed the same check (1.6 eV off, no better than no change), and oxynitrides, the interface's own dipole and the other properties are unchecked.", "properties": {"barrier for holes": {"bar": "missed, with an error in a change of 0.63 eV, where 0.5 was allowed and predicting no change gives 1.03", "least_change_taken_as_resolved": "0.65 eV"}}, "failed": {"barrier for electrons": "an error in a change of 1.63 eV, against a bar of 0.50 and 1.60 for predicting no change"}}, "known_limit": "Against 12 measured cases on GaN and SiC, ten of this method's conduction edges were within about 0.8 eV, as often high as low. MgO's was about 3 eV too low, and that of an oxide of Al and Ti 1.5 eV too high. So a change in the barrier for electrons between insulators was no better than predicting none.", "caveats": ["By our own rule, a cell is partly crystallised if its cations' strongest Bragg peak is over half a perfect crystal's. Glassy ones have 0.15 to 0.4 of it, and some lie between.", "The hybrid's gaps of these glasses can miss those of real films by about 2 eV either way. Silica's is 9.9 eV against a measured 8.9 (Afanas'ev and Stesmans, 2000), and MgO's barriers on GaN are 2.3 eV for holes and 0.1 for electrons, against a measured 1.2 and 2.8 (Supardan and colleagues, 2019)."], "caution": "Some of these results are doubtful; see the notes after them.", "quench_ps": 13.8, "partly_crystallised": false, "strongest_bragg_peak_of_the_cations": 0.472, "barriers_ev": {"electrons": 1.018, "holes": -1.145}, "r2scan_gap_at_one_k_point_ev": 0.531, "largest_force_left_ev_angstrom": 0.123, "structure_from_learned_potential": {"lattice_angstrom": [[9.567, 5.524, 0.0], [-9.567, 5.524, 0.0], [0.0, 0.0, 48.519]], "sites_fractional": [["Ga", 0.979, 0.4949, 0.579], ["Ga", 0.1647, 0.8281, 0.5809], ["Ga", 0.0052, 0.0029, 0.5761], ["Ga", 0.1745, 0.3455, 0.5797], ["Ga", 0.3434, 0.6768, 0.5819], ["Ga", 0.3353, 0.1678, 0.5675], ["Ga", 0.503, 0.4992, 0.5789], ["Ga", 0.6638, 0.8357, 0.5689], ["Ga", 0.5052, 0.0175, 0.5786], ["Ga", 0.6978, 0.3525, 0.5805], ["Ga", 0.8364, 0.6816, 0.5781], ["Ga", 0.8395, 0.1665, 0.5805], ["N", 0.1654, 0.6598, 0.5674], ["N", 0.3312, 0.9973, 0.5644], ["N", 0.1709, 0.1769, 0.5642], ["N", 0.3406, 0.5079, 0.5661], ["N", 0.5008, 0.8465, 0.5646], ["N", 0.5109, 0.3336, 0.5664], ["N", 0.6628, 0.6673, 0.5641], ["N", 0.8358, 0.0012, 0.5641], ["N", 0.6772, 0.1754, 0.5661], ["N", 0.834, 0.5189, 0.5617], ["N", 0.0072, 0.8384, 0.5642], ["N", 0.0021, 0.3351, 0.5666], ["Ga", 0.1658, 0.6647, 0.5263], ["Ga", 0.3323, 0.9957, 0.5237], ["Ga", 0.1647, 0.1685, 0.5233], ["Ga", 0.334, 0.5015, 0.5255], ["Ga", 0.4967, 0.834, 0.5238], ["Ga", 0.5056, 0.3369, 0.5243], ["Ga", 0.667, 0.6645, 0.5236], ["Ga", 0.8353, 0.0027, 0.5235], ["Ga", 0.6686, 0.1682, 0.5254], ["Ga", 0.834, 0.5021, 0.5233], ["Ga", 0.001, 0.8324, 0.5246], ["Ga", 0.0003, 0.3342, 0.5256], ["N", 0.0, 0.5, 0.5116], ["N", 0.1667, 0.8333, 0.5116], ["N", 0.0, 0.0, 0.5116], ["N", 0.1667, 0.3333, 0.5116], ["N", 0.3333, 0.6667, 0.5116], ["N", 0.3333, 0.1667, 0.5116], ["N", 0.5, 0.5, 0.5116], ["N", 0.6667, 0.8333, 0.5116], ["N", 0.5, 0.0, 0.5116], ["N", 0.6667, 0.3333, 0.5116], ["N", 0.8333, 0.6667, 0.5116], ["N", 0.8333, 0.1667, 0.5116], ["Ga", 0.0, 0.5, 0.4712], ["Ga", 0.1667, 0.8333, 0.4712], ["Ga", 0.0, 0.0, 0.4712], ["Ga", 0.1667, 0.3333, 0.4712], ["Ga", 0.3333, 0.6667, 0.4712], ["Ga", 0.3333, 0.1667, 0.4712], ["Ga", 0.5, 0.5, 0.4712], ["Ga", 0.6667, 0.8333, 0.4712], ["Ga", 0.5, 0.0, 0.4712], ["Ga", 0.6667, 0.3333, 0.4712], ["Ga", 0.8333, 0.6667, 0.4712], ["Ga", 0.8333, 0.1667, 0.4712], ["N", 0.1667, 0.6667, 0.458], ["N", 0.3333, 1.0, 0.458], ["N", 0.1667, 0.1667, 0.458], ["N", 0.3333, 0.5, 0.458], ["N", 0.5, 0.8333, 0.458], ["N", 0.5, 0.3333, 0.458], ["N", 0.6667, 0.6667, 0.458], ["N", 0.8333, 1.0, 0.458], ["N", 0.6667, 0.1667, 0.458], ["N", 0.8333, 0.5, 0.458], ["N", 0.0, 0.8333, 0.458], ["N", 1.0, 0.3333, 0.458], ["Ga", 0.1667, 0.6667, 0.4177], ["Ga", 0.3333, 1.0, 0.4177], ["Ga", 0.1667, 0.1667, 0.4177], ["Ga", 0.3333, 0.5, 0.4177], ["Ga", 0.5, 0.8333, 0.4177], ["Ga", 0.5, 0.3333, 0.4177], ["Ga", 0.6667, 0.6667, 0.4177], ["Ga", 0.8333, 1.0, 0.4177], ["Ga", 0.6667, 0.1667, 0.4177], ["Ga", 0.8333, 0.5, 0.4177], ["Ga", 0.0, 0.8333, 0.4177], ["Ga", 1.0, 0.3333, 0.4177], ["N", 0.0, 0.5, 0.4045], ["N", 0.1667, 0.8333, 0.4045], ["N", 0.0, 0.0, 0.4045], ["N", 0.1667, 0.3333, 0.4045], ["N", 0.3333, 0.6667, 0.4045], ["N", 0.3333, 0.1667, 0.4045], ["N", 0.5, 0.5, 0.4045], ["N", 0.6667, 0.8333, 0.4045], ["N", 0.5, 0.0, 0.4045], ["N", 0.6667, 0.3333, 0.4045], ["N", 0.8333, 0.6667, 0.4045], ["N", 0.8333, 0.1667, 0.4045], ["Ga", 0.0, 0.5, 0.3642], ["Ga", 0.1667, 0.8333, 0.3642], ["Ga", 0.0, 0.0, 0.3642], ["Ga", 0.1667, 0.3333, 0.3642], ["Ga", 0.3333, 0.6667, 0.3642], ["Ga", 0.3333, 0.1667, 0.3642], ["Ga", 0.5, 0.5, 0.3642], ["Ga", 0.6667, 0.8333, 0.3642], ["Ga", 0.5, 0.0, 0.3642], ["Ga", 0.6667, 0.3333, 0.3642], ["Ga", 0.8333, 0.6667, 0.3642], ["Ga", 0.8333, 0.1667, 0.3642], ["N", 0.1667, 0.6667, 0.351], ["N", 0.3333, 1.0, 0.351], ["N", 0.1667, 0.1667, 0.351], ["N", 0.3333, 0.5, 0.351], ["N", 0.5, 0.8333, 0.351], ["N", 0.5, 0.3333, 0.351], ["N", 0.6667, 0.6667, 0.351], ["N", 0.8333, 1.0, 0.351], ["N", 0.6667, 0.1667, 0.351], ["N", 0.8333, 0.5, 0.351], ["N", 0.0, 0.8333, 0.351], ["N", 1.0, 0.3333, 0.351], ["H", 0.3333, 1.0, 0.33], ["H", 0.1667, 0.1667, 0.33], ["H", 0.3333, 0.5, 0.33], ["H", 0.5, 0.8333, 0.33], ["H", 0.6667, 0.6667, 0.33], ["H", 0.6667, 0.1667, 0.33], ["H", 0.8333, 0.5, 0.33], ["H", 0.0, 0.8333, 0.33], ["H", 1.0, 0.3333, 0.33], ["Ga", 0.9982, 0.5012, 0.9981], ["Ga", 0.1664, 0.8472, 0.0022], ["Ga", 0.015, 0.9916, 0.0014], ["Ga", 0.1714, 0.3226, 0.999], ["Ga", 0.3348, 0.6579, 0.9945], ["Ga", 0.3138, 0.1413, 0.0003], ["Ga", 0.4994, 0.4965, 0.0084], ["Ga", 0.6768, 0.839, 0.996], ["Ga", 0.4951, 0.985, 0.9991], ["Ga", 0.6579, 0.3193, 0.9949], ["Ga", 0.8278, 0.657, 0.9993], ["Ga", 0.8381, 0.1613, 0.0097], ["N", 0.1686, 0.6705, 0.01], ["N", 0.3428, 0.9974, 0.0158], ["N", 0.1656, 0.1638, 0.016], ["N", 0.3292, 0.4939, 0.0132], ["N", 0.5016, 0.8226, 0.0119], ["N", 0.4908, 0.3208, 0.0108], ["N", 0.6665, 0.666, 0.0129], ["N", 0.8451, 0.9966, 0.0141], ["N", 0.6656, 0.1575, 0.012], ["N", 0.8248, 0.4872, 0.0119], ["N", 0.9883, 0.8175, 0.0155], ["N", 0.0062, 0.3349, 0.0113], ["Ga", 0.1682, 0.668, 0.0519], ["Ga", 0.3349, 0.9997, 0.0548], ["Ga", 0.1666, 0.1668, 0.0548], ["Ga", 0.3309, 0.5004, 0.0539], ["Ga", 0.4999, 0.8312, 0.052], ["Ga", 0.4989, 0.3291, 0.0534], ["Ga", 0.6695, 0.6697, 0.0538], ["Ga", 0.8343, 0.9961, 0.0545], ["Ga", 0.6631, 0.1654, 0.0536], ["Ga", 0.8322, 0.4984, 0.0524], ["Ga", 0.9984, 0.8311, 0.0547], ["Ga", 0.0037, 0.3368, 0.0538], ["N", 0.0, 0.5, 0.0667], ["N", 0.1667, 0.8333, 0.0667], ["N", 0.0, 0.0, 0.0667], ["N", 0.1667, 0.3333, 0.0667], ["N", 0.3333, 0.6667, 0.0667], ["N", 0.3333, 0.1667, 0.0667], ["N", 0.5, 0.5, 0.0667], ["N", 0.6667, 0.8333, 0.0667], ["N", 0.5, 0.0, 0.0667], ["N", 0.6667, 0.3333, 0.0667], ["N", 0.8333, 0.6667, 0.0667], ["N", 0.8333, 0.1667, 0.0667], ["Ga", 0.0, 0.5, 0.1071], ["Ga", 0.1667, 0.8333, 0.1071], ["Ga", 0.0, 0.0, 0.1071], ["Ga", 0.1667, 0.3333, 0.1071], ["Ga", 0.3333, 0.6667, 0.1071], ["Ga", 0.3333, 0.1667, 0.1071], ["Ga", 0.5, 0.5, 0.1071], ["Ga", 0.6667, 0.8333, 0.1071], ["Ga", 0.5, 0.0, 0.1071], ["Ga", 0.6667, 0.3333, 0.1071], ["Ga", 0.8333, 0.6667, 0.1071], ["Ga", 0.8333, 0.1667, 0.1071], ["N", 0.1667, 0.6667, 0.1203], ["N", 0.3333, 1.0, 0.1203], ["N", 0.1667, 0.1667, 0.1203], ["N", 0.3333, 0.5, 0.1203], ["N", 0.5, 0.8333, 0.1203], ["N", 0.5, 0.3333, 0.1203], ["N", 0.6667, 0.6667, 0.1203], ["N", 0.8333, 1.0, 0.1203], ["N", 0.6667, 0.1667, 0.1203], ["N", 0.8333, 0.5, 0.1203], ["N", 0.0, 0.8333, 0.1203], ["N", 1.0, 0.3333, 0.1203], ["Ga", 0.1667, 0.6667, 0.1606], ["Ga", 0.3333, 1.0, 0.1606], ["Ga", 0.1667, 0.1667, 0.1606], ["Ga", 0.3333, 0.5, 0.1606], ["Ga", 0.5, 0.8333, 0.1606], ["Ga", 0.5, 0.3333, 0.1606], ["Ga", 0.6667, 0.6667, 0.1606], ["Ga", 0.8333, 1.0, 0.1606], ["Ga", 0.6667, 0.1667, 0.1606], ["Ga", 0.8333, 0.5, 0.1606], ["Ga", 0.0, 0.8333, 0.1606], ["Ga", 1.0, 0.3333, 0.1606], ["N", 0.0, 0.5, 0.1738], ["N", 0.1667, 0.8333, 0.1738], ["N", 0.0, 0.0, 0.1738], ["N", 0.1667, 0.3333, 0.1738], ["N", 0.3333, 0.6667, 0.1738], ["N", 0.3333, 0.1667, 0.1738], ["N", 0.5, 0.5, 0.1738], ["N", 0.6667, 0.8333, 0.1738], ["N", 0.5, 0.0, 0.1738], ["N", 0.6667, 0.3333, 0.1738], ["N", 0.8333, 0.6667, 0.1738], ["N", 0.8333, 0.1667, 0.1738], ["Ga", 0.0, 0.5, 0.2141], ["Ga", 0.1667, 0.8333, 0.2141], ["Ga", 0.0, 0.0, 0.2141], ["Ga", 0.1667, 0.3333, 0.2141], ["Ga", 0.3333, 0.6667, 0.2141], ["Ga", 0.3333, 0.1667, 0.2141], ["Ga", 0.5, 0.5, 0.2141], ["Ga", 0.6667, 0.8333, 0.2141], ["Ga", 0.5, 0.0, 0.2141], ["Ga", 0.6667, 0.3333, 0.2141], ["Ga", 0.8333, 0.6667, 0.2141], ["Ga", 0.8333, 0.1667, 0.2141], ["N", 0.1667, 0.6667, 0.2273], ["N", 0.3333, 1.0, 0.2273], ["N", 0.1667, 0.1667, 0.2273], ["N", 0.3333, 0.5, 0.2273], ["N", 0.5, 0.8333, 0.2273], ["N", 0.5, 0.3333, 0.2273], ["N", 0.6667, 0.6667, 0.2273], ["N", 0.8333, 1.0, 0.2273], ["N", 0.6667, 0.1667, 0.2273], ["N", 0.8333, 0.5, 0.2273], ["N", 0.0, 0.8333, 0.2273], ["N", 1.0, 0.3333, 0.2273], ["H", 0.3333, 1.0, 0.2483], ["H", 0.1667, 0.1667, 0.2483], ["H", 0.3333, 0.5, 0.2483], ["H", 0.5, 0.8333, 0.2483], ["H", 0.6667, 0.6667, 0.2483], ["H", 0.6667, 0.1667, 0.2483], ["H", 0.8333, 0.5, 0.2483], ["H", 0.0, 0.8333, 0.2483], ["H", 1.0, 0.3333, 0.2483], ["O", 0.7202, 0.0188, 0.8507], ["Lu", 0.1061, 0.8346, 0.8732], ["Lu", 0.5167, 0.4317, 0.6962], ["Sr", 0.4704, 0.1069, 0.9259], ["Lu", 0.4232, 0.3556, 0.8099], ["Sr", 0.62, 0.7738, 0.8227], ["O", 0.4619, 0.9558, 0.9616], ["O", 0.1969, 0.3552, 0.6186], ["O", 0.3285, 0.254, 0.7065], ["O", 0.288, 0.4174, 0.8951], ["Sr", 0.7075, 0.8765, 0.6392], ["O", 0.8434, 0.128, 0.6178], ["O", 0.4973, 0.0079, 0.8185], ["O", 0.9753, 0.0928, 0.9138], ["N", 0.1671, 0.987, 0.9749], ["N", 0.8268, 0.0069, 0.7947], ["Sr", 0.8084, 0.7879, 0.9243], ["N", 0.475, 0.2121, 0.7842], ["Lu", 0.5158, 0.8109, 0.9403], ["O", 0.4949, 0.7882, 0.7799], ["Sr", 0.2525, 0.7157, 0.8235], ["O", 0.8493, 0.6591, 0.7798], ["O", 0.2173, 0.3777, 0.7395], ["Lu", 0.9446, 0.4973, 0.8805], ["Lu", 0.332, 0.2412, 0.7535], ["Sr", 0.389, 0.219, 0.6331], ["N", 0.2699, 0.0063, 0.7375], ["Lu", 0.0192, 0.0812, 0.8222], ["Lu", 0.3453, 0.6326, 0.8917], ["O", 0.9917, 0.5014, 0.9598], ["N", 0.6319, 0.4174, 0.7313], ["Lu", 0.6576, 0.5787, 0.7586], ["O", 0.0241, 0.647, 0.8472], ["O", 0.82, 0.7304, 0.6144], ["Sr", 0.1879, 0.7579, 0.9407], ["O", 0.4355, 0.7308, 0.8545], ["Lu", 0.4094, 0.9827, 0.7705], ["O", 0.818, 0.6511, 0.9614], ["Lu", 0.6906, 0.9198, 0.7585], ["O", 0.4942, 0.0613, 0.6162], ["Lu", 0.8088, 0.4828, 0.9403], ["N", 0.8407, 0.4229, 0.6117], ["O", 0.2189, 0.88, 0.7955], ["Sr", 0.0279, 0.2821, 0.7741], ["Lu", 0.1116, 0.1137, 0.6972], ["N", 0.7946, 0.5441, 0.8975], ["Lu", 0.8227, 0.1364, 0.707], ["O", 0.9174, 0.6519, 0.6618], ["Lu", 0.2122, 0.2167, 0.8774], ["Sr", 0.0165, 0.5739, 0.7666], ["O", 0.1852, 0.2791, 0.9622], ["Lu", 0.6964, 0.2802, 0.7579], ["O", 0.9603, 0.7502, 0.7201], ["O", 0.1355, 0.6039, 0.8999], ["O", 0.5964, 0.5391, 0.8289], ["O", 0.3948, 0.835, 0.9073], ["Lu", 0.337, 0.5885, 0.762], ["Sr", 0.0376, 0.905, 0.768], ["N", 0.597, 0.3439, 0.6662], ["O", 0.5454, 0.6666, 0.9104], ["Sr", 0.84, 0.4981, 0.7017], ["Lu", 0.709, 0.5465, 0.6413], ["O", 0.8863, 0.9971, 0.7258], ["Lu", 0.1807, 0.8157, 0.7134], ["O", 0.3265, 0.8859, 0.6798], ["N", 0.9038, 0.3488, 0.7277], ["O", 0.0377, 0.213, 0.8545], ["Sr", 0.4796, 0.1164, 0.7017], ["Lu", 0.1297, 0.0752, 0.9374], ["N", 0.2311, 0.6638, 0.7306], ["Sr", 0.7713, 0.138, 0.9461], ["O", 0.1059, 0.9915, 0.8485], ["Lu", 0.018, 0.8635, 0.6402], ["O", 0.1817, 0.5299, 0.7901], ["N", 0.1657, 0.8136, 0.6193], ["N", 0.3345, 0.6218, 0.9563], ["O", 0.1767, 0.0911, 0.6579], ["Sr", 0.4581, 0.7664, 0.6985], ["Lu", 0.807, 0.7923, 0.7019], ["Sr", 0.0609, 0.5672, 0.6405], ["O", 0.4502, 0.4757, 0.7732], ["O", 0.2529, 0.5591, 0.6723], ["Lu", 0.8623, 0.1338, 0.8838], ["O", 0.9048, 0.9308, 0.6692], ["Lu", 0.3189, 0.0526, 0.8253], ["O", 0.0841, 0.8857, 0.9142], ["Sr", 0.5623, 0.4882, 0.8773], ["Sr", 0.807, 0.5261, 0.8204], ["N", 0.641, 0.2952, 0.9564], ["Sr", 0.4152, 0.4367, 0.9405], ["Lu", 0.7181, 0.1173, 0.8131], ["O", 0.0227, 0.0166, 0.6126], ["O", 0.6566, 0.0218, 0.677], ["N", 0.6191, 0.0617, 0.7439], ["Lu", 0.0365, 0.1753, 0.6397], ["O", 0.8963, 0.3166, 0.9036], ["N", 0.1887, 0.1769, 0.7924], ["Lu", 0.3602, 0.8719, 0.6372], ["O", 0.509, 0.4714, 0.6164], ["O", 0.6532, 0.0471, 0.9047], ["Lu", 0.5111, 0.9413, 0.8693], ["O", 0.3777, 0.2562, 0.8498], ["Sr", 0.1064, 0.4065, 0.9326], ["Lu", 0.3821, 0.5422, 0.6415], ["O", 0.3131, 0.9306, 0.8605], ["N", 0.0223, 0.2376, 0.6826], ["O", 0.3124, 0.1951, 0.915], ["N", 0.8228, 0.3289, 0.7947], ["O", 0.6397, 0.7293, 0.7336], ["N", 0.7205, 0.8952, 0.9594], ["Lu", 0.1285, 0.4378, 0.7083], ["N", 0.4083, 0.7184, 0.6192], ["Sr", 0.7097, 0.2104, 0.6424], ["N", 0.5964, 0.635, 0.6703]]}, "structure_after_r2scan": {"lattice_angstrom": [[9.567, 5.524, 0.0], [-9.567, 5.524, 0.0], [0.0, 0.0, 48.519]], "sites_fractional": [["Ga", 0.9786, 0.495, 0.5794], ["Ga", 0.162, 0.8295, 0.5815], ["Ga", 0.0033, 0.0039, 0.5769], ["Ga", 0.1736, 0.3465, 0.5802], ["Ga", 0.3426, 0.6797, 0.5823], ["Ga", 0.3356, 0.1683, 0.5687], ["Ga", 0.5013, 0.5006, 0.5792], ["Ga", 0.6642, 0.8364, 0.5705], ["Ga", 0.504, 0.0191, 0.5792], ["Ga", 0.6983, 0.3539, 0.5807], ["Ga", 0.8348, 0.6821, 0.5788], ["Ga", 0.8369, 0.1676, 0.581], ["N", 0.1642, 0.6615, 0.5675], ["N", 0.3303, 0.9977, 0.5644], ["N", 0.1714, 0.1778, 0.5646], ["N", 0.3393, 0.5094, 0.5661], ["N", 0.5019, 0.8485, 0.5649], ["N", 0.5104, 0.3354, 0.5664], ["N", 0.6617, 0.6677, 0.5641], ["N", 0.8348, 0.0026, 0.5642], ["N", 0.6755, 0.1762, 0.5659], ["N", 0.8343, 0.5206, 0.5619], ["N", 0.0048, 0.8397, 0.5644], ["N", 0.0012, 0.335, 0.5665], ["Ga", 0.1655, 0.6648, 0.5267], ["Ga", 0.3321, 0.996, 0.5241], ["Ga", 0.165, 0.1687, 0.524], ["Ga", 0.3337, 0.5018, 0.5259], ["Ga", 0.4974, 0.8345, 0.5245], ["Ga", 0.5055, 0.3368, 0.5248], ["Ga", 0.6669, 0.665, 0.524], ["Ga", 0.8348, 0.0024, 0.524], ["Ga", 0.6683, 0.1681, 0.5257], ["Ga", 0.834, 0.5025, 0.5237], ["Ga", 0.0008, 0.8327, 0.525], ["Ga", 0.0001, 0.3339, 0.526], ["N", 0.0, 0.5, 0.5116], ["N", 0.1667, 0.8333, 0.5116], ["N", 0.0, 0.0, 0.5116], ["N", 0.1667, 0.3333, 0.5116], ["N", 0.3333, 0.6667, 0.5116], ["N", 0.3333, 0.1667, 0.5116], ["N", 0.5, 0.5, 0.5116], ["N", 0.6667, 0.8333, 0.5116], ["N", 0.5, 0.0, 0.5116], ["N", 0.6667, 0.3333, 0.5116], ["N", 0.8333, 0.6667, 0.5116], ["N", 0.8333, 0.1667, 0.5116], ["Ga", 0.0, 0.5, 0.4712], ["Ga", 0.1667, 0.8333, 0.4712], ["Ga", 0.0, 0.0, 0.4712], ["Ga", 0.1667, 0.3333, 0.4712], ["Ga", 0.3333, 0.6667, 0.4712], ["Ga", 0.3333, 0.1667, 0.4712], ["Ga", 0.5, 0.5, 0.4712], ["Ga", 0.6667, 0.8333, 0.4712], ["Ga", 0.5, 0.0, 0.4712], ["Ga", 0.6667, 0.3333, 0.4712], ["Ga", 0.8333, 0.6667, 0.4712], ["Ga", 0.8333, 0.1667, 0.4712], ["N", 0.1667, 0.6667, 0.458], ["N", 0.3333, 1.0, 0.458], ["N", 0.1667, 0.1667, 0.458], ["N", 0.3333, 0.5, 0.458], ["N", 0.5, 0.8333, 0.458], ["N", 0.5, 0.3333, 0.458], ["N", 0.6667, 0.6667, 0.458], ["N", 0.8333, 1.0, 0.458], ["N", 0.6667, 0.1667, 0.458], ["N", 0.8333, 0.5, 0.458], ["N", 0.0, 0.8333, 0.458], ["N", 1.0, 0.3333, 0.458], ["Ga", 0.1667, 0.6667, 0.4177], ["Ga", 0.3333, 1.0, 0.4177], ["Ga", 0.1667, 0.1667, 0.4177], ["Ga", 0.3333, 0.5, 0.4177], ["Ga", 0.5, 0.8333, 0.4177], ["Ga", 0.5, 0.3333, 0.4177], ["Ga", 0.6667, 0.6667, 0.4177], ["Ga", 0.8333, 1.0, 0.4177], ["Ga", 0.6667, 0.1667, 0.4177], ["Ga", 0.8333, 0.5, 0.4177], ["Ga", 0.0, 0.8333, 0.4177], ["Ga", 1.0, 0.3333, 0.4177], ["N", 0.0, 0.5, 0.4045], ["N", 0.1667, 0.8333, 0.4045], ["N", 0.0, 0.0, 0.4045], ["N", 0.1667, 0.3333, 0.4045], ["N", 0.3333, 0.6667, 0.4045], ["N", 0.3333, 0.1667, 0.4045], ["N", 0.5, 0.5, 0.4045], ["N", 0.6667, 0.8333, 0.4045], ["N", 0.5, 0.0, 0.4045], ["N", 0.6667, 0.3333, 0.4045], ["N", 0.8333, 0.6667, 0.4045], ["N", 0.8333, 0.1667, 0.4045], ["Ga", 0.0, 0.5, 0.3642], ["Ga", 0.1667, 0.8333, 0.3642], ["Ga", 0.0, 0.0, 0.3642], ["Ga", 0.1667, 0.3333, 0.3642], ["Ga", 0.3333, 0.6667, 0.3642], ["Ga", 0.3333, 0.1667, 0.3642], ["Ga", 0.5, 0.5, 0.3642], ["Ga", 0.6667, 0.8333, 0.3642], ["Ga", 0.5, 0.0, 0.3642], ["Ga", 0.6667, 0.3333, 0.3642], ["Ga", 0.8333, 0.6667, 0.3642], ["Ga", 0.8333, 0.1667, 0.3642], ["N", 0.1667, 0.6667, 0.351], ["N", 0.3333, 1.0, 0.351], ["N", 0.1667, 0.1667, 0.351], ["N", 0.3333, 0.5, 0.351], ["N", 0.5, 0.8333, 0.351], ["N", 0.5, 0.3333, 0.351], ["N", 0.6667, 0.6667, 0.351], ["N", 0.8333, 1.0, 0.351], ["N", 0.6667, 0.1667, 0.351], ["N", 0.8333, 0.5, 0.351], ["N", 0.0, 0.8333, 0.351], ["N", 1.0, 0.3333, 0.351], ["H", 0.3333, 1.0, 0.33], ["H", 0.1667, 0.1667, 0.33], ["H", 0.3333, 0.5, 0.33], ["H", 0.5, 0.8333, 0.33], ["H", 0.6667, 0.6667, 0.33], ["H", 0.6667, 0.1667, 0.33], ["H", 0.8333, 0.5, 0.33], ["H", 0.0, 0.8333, 0.33], ["H", 1.0, 0.3333, 0.33], ["Ga", 0.993, 0.4984, 0.9981], ["Ga", 0.1667, 0.8492, 0.0015], ["Ga", 0.0145, 0.993, 0.0009], ["Ga", 0.1659, 0.3216, 0.9993], ["Ga", 0.3303, 0.6581, 0.9941], ["Ga", 0.3139, 0.1426, 0.9999], ["Ga", 0.4976, 0.4967, 0.008], ["Ga", 0.6738, 0.8384, 0.9954], ["Ga", 0.4947, 0.9857, 0.0], ["Ga", 0.6529, 0.3227, 0.9951], ["Ga", 0.8282, 0.6566, 0.9983], ["Ga", 0.8377, 0.1619, 0.01], ["N", 0.1644, 0.6701, 0.01], ["N", 0.3414, 0.9977, 0.0159], ["N", 0.1649, 0.1637, 0.016], ["N", 0.3271, 0.4934, 0.013], ["N", 0.4996, 0.822, 0.0123], ["N", 0.4881, 0.3216, 0.012], ["N", 0.6662, 0.6655, 0.0123], ["N", 0.8432, 0.9965, 0.0138], ["N", 0.666, 0.16, 0.0121], ["N", 0.8223, 0.4876, 0.0124], ["N", 0.9885, 0.819, 0.0149], ["N", 0.0041, 0.3355, 0.0126], ["Ga", 0.1675, 0.6683, 0.0515], ["Ga", 0.3345, 0.9998, 0.0547], ["Ga", 0.1666, 0.1666, 0.0546], ["Ga", 0.3307, 0.5002, 0.0535], ["Ga", 0.4996, 0.8308, 0.052], ["Ga", 0.4984, 0.3293, 0.0533], ["Ga", 0.6695, 0.6695, 0.0532], ["Ga", 0.8344, 0.996, 0.0541], ["Ga", 0.6632, 0.166, 0.0533], ["Ga", 0.8317, 0.4986, 0.0522], ["Ga", 0.9983, 0.8311, 0.0541], ["Ga", 0.0036, 0.337, 0.0539], ["N", 0.0, 0.5, 0.0667], ["N", 0.1667, 0.8333, 0.0667], ["N", 0.0, 0.0, 0.0667], ["N", 0.1667, 0.3333, 0.0667], ["N", 0.3333, 0.6667, 0.0667], ["N", 0.3333, 0.1667, 0.0667], ["N", 0.5, 0.5, 0.0667], ["N", 0.6667, 0.8333, 0.0667], ["N", 0.5, 0.0, 0.0667], ["N", 0.6667, 0.3333, 0.0667], ["N", 0.8333, 0.6667, 0.0667], ["N", 0.8333, 0.1667, 0.0667], ["Ga", 0.0, 0.5, 0.1071], ["Ga", 0.1667, 0.8333, 0.1071], ["Ga", 0.0, 0.0, 0.1071], ["Ga", 0.1667, 0.3333, 0.1071], ["Ga", 0.3333, 0.6667, 0.1071], ["Ga", 0.3333, 0.1667, 0.1071], ["Ga", 0.5, 0.5, 0.1071], ["Ga", 0.6667, 0.8333, 0.1071], ["Ga", 0.5, 0.0, 0.1071], ["Ga", 0.6667, 0.3333, 0.1071], ["Ga", 0.8333, 0.6667, 0.1071], ["Ga", 0.8333, 0.1667, 0.1071], ["N", 0.1667, 0.6667, 0.1203], ["N", 0.3333, 1.0, 0.1203], ["N", 0.1667, 0.1667, 0.1203], ["N", 0.3333, 0.5, 0.1203], ["N", 0.5, 0.8333, 0.1203], ["N", 0.5, 0.3333, 0.1203], ["N", 0.6667, 0.6667, 0.1203], ["N", 0.8333, 1.0, 0.1203], ["N", 0.6667, 0.1667, 0.1203], ["N", 0.8333, 0.5, 0.1203], ["N", 0.0, 0.8333, 0.1203], ["N", 1.0, 0.3333, 0.1203], ["Ga", 0.1667, 0.6667, 0.1606], ["Ga", 0.3333, 1.0, 0.1606], ["Ga", 0.1667, 0.1667, 0.1606], ["Ga", 0.3333, 0.5, 0.1606], ["Ga", 0.5, 0.8333, 0.1606], ["Ga", 0.5, 0.3333, 0.1606], ["Ga", 0.6667, 0.6667, 0.1606], ["Ga", 0.8333, 1.0, 0.1606], ["Ga", 0.6667, 0.1667, 0.1606], ["Ga", 0.8333, 0.5, 0.1606], ["Ga", 0.0, 0.8333, 0.1606], ["Ga", 1.0, 0.3333, 0.1606], ["N", 0.0, 0.5, 0.1738], ["N", 0.1667, 0.8333, 0.1738], ["N", 0.0, 0.0, 0.1738], ["N", 0.1667, 0.3333, 0.1738], ["N", 0.3333, 0.6667, 0.1738], ["N", 0.3333, 0.1667, 0.1738], ["N", 0.5, 0.5, 0.1738], ["N", 0.6667, 0.8333, 0.1738], ["N", 0.5, 0.0, 0.1738], ["N", 0.6667, 0.3333, 0.1738], ["N", 0.8333, 0.6667, 0.1738], ["N", 0.8333, 0.1667, 0.1738], ["Ga", 0.0, 0.5, 0.2141], ["Ga", 0.1667, 0.8333, 0.2141], ["Ga", 0.0, 0.0, 0.2141], ["Ga", 0.1667, 0.3333, 0.2141], ["Ga", 0.3333, 0.6667, 0.2141], ["Ga", 0.3333, 0.1667, 0.2141], ["Ga", 0.5, 0.5, 0.2141], ["Ga", 0.6667, 0.8333, 0.2141], ["Ga", 0.5, 0.0, 0.2141], ["Ga", 0.6667, 0.3333, 0.2141], ["Ga", 0.8333, 0.6667, 0.2141], ["Ga", 0.8333, 0.1667, 0.2141], ["N", 0.1667, 0.6667, 0.2273], ["N", 0.3333, 1.0, 0.2273], ["N", 0.1667, 0.1667, 0.2273], ["N", 0.3333, 0.5, 0.2273], ["N", 0.5, 0.8333, 0.2273], ["N", 0.5, 0.3333, 0.2273], ["N", 0.6667, 0.6667, 0.2273], ["N", 0.8333, 1.0, 0.2273], ["N", 0.6667, 0.1667, 0.2273], ["N", 0.8333, 0.5, 0.2273], ["N", 0.0, 0.8333, 0.2273], ["N", 1.0, 0.3333, 0.2273], ["H", 0.3333, 1.0, 0.2483], ["H", 0.1667, 0.1667, 0.2483], ["H", 0.3333, 0.5, 0.2483], ["H", 0.5, 0.8333, 0.2483], ["H", 0.6667, 0.6667, 0.2483], ["H", 0.6667, 0.1667, 0.2483], ["H", 0.8333, 0.5, 0.2483], ["H", 0.0, 0.8333, 0.2483], ["H", 1.0, 0.3333, 0.2483], ["O", 0.6926, 0.023, 0.8521], ["Lu", 0.0638, 0.835, 0.873], ["Lu", 0.4989, 0.4423, 0.6971], ["Sr", 0.4351, 0.0966, 0.9278], ["Lu", 0.387, 0.3545, 0.8097], ["Sr", 0.5975, 0.7787, 0.8237], ["O", 0.4788, 0.9715, 0.9626], ["O", 0.193, 0.3591, 0.6189], ["O", 0.3073, 0.2691, 0.7061], ["O", 0.2686, 0.4203, 0.8955], ["Sr", 0.6956, 0.888, 0.6419], ["O", 0.8313, 0.1274, 0.6181], ["O", 0.4681, 0.0238, 0.8256], ["O", 0.9816, 0.1228, 0.9107], ["N", 0.1712, 0.9911, 0.9741], ["N", 0.7935, 0.0156, 0.7952], ["Sr", 0.7883, 0.7683, 0.924], ["N", 0.4365, 0.214, 0.7832], ["Lu", 0.5059, 0.8142, 0.9385], ["O", 0.4683, 0.7855, 0.7827], ["Sr", 0.2249, 0.7248, 0.8227], ["O", 0.8167, 0.6736, 0.7816], ["O", 0.1877, 0.3831, 0.7406], ["Lu", 0.9201, 0.4906, 0.8786], ["Lu", 0.2974, 0.2584, 0.7532], ["Sr", 0.3767, 0.225, 0.6347], ["N", 0.227, 0.0139, 0.7354], ["Lu", 0.9858, 0.0964, 0.823], ["Lu", 0.321, 0.6337, 0.8912], ["O", 0.9721, 0.4812, 0.9605], ["N", 0.6104, 0.4325, 0.7329], ["Lu", 0.6254, 0.59, 0.7599], ["O", 0.9994, 0.651, 0.8475], ["O", 0.8158, 0.7326, 0.6144], ["Sr", 0.1516, 0.7396, 0.939], ["O", 0.4068, 0.7384, 0.8543], ["Lu", 0.3619, 0.9966, 0.7678], ["O", 0.8282, 0.6464, 0.9607], ["Lu", 0.6532, 0.9259, 0.7595], ["O", 0.4894, 0.069, 0.616], ["Lu", 0.7926, 0.4646, 0.9378], ["N", 0.8422, 0.4218, 0.6112], ["O", 0.1881, 0.8925, 0.7963], ["Sr", 0.99, 0.2921, 0.7743], ["Lu", 0.0928, 0.1136, 0.6985], ["N", 0.7764, 0.5456, 0.8963], ["Lu", 0.804, 0.1437, 0.7076], ["O", 0.9111, 0.6563, 0.6626], ["Lu", 0.1739, 0.2164, 0.8783], ["Sr", 0.9806, 0.5842, 0.7644], ["O", 0.1626, 0.2734, 0.9627], ["Lu", 0.6531, 0.2839, 0.7603], ["O", 0.9285, 0.7474, 0.7224], ["O", 0.1057, 0.5858, 0.9002], ["O", 0.565, 0.5402, 0.8291], ["O", 0.3631, 0.8312, 0.9087], ["Lu", 0.3043, 0.5963, 0.7628], ["Sr", 0.0019, 0.918, 0.7686], ["N", 0.5825, 0.3515, 0.6673], ["O", 0.5248, 0.6656, 0.9091], ["Sr", 0.8141, 0.4994, 0.7026], ["Lu", 0.6951, 0.5577, 0.6433], ["O", 0.8594, 0.0003, 0.727], ["Lu", 0.1478, 0.8185, 0.7121], ["O", 0.3034, 0.8918, 0.6794], ["N", 0.8852, 0.3544, 0.7278], ["O", 0.0055, 0.231, 0.8558], ["Sr", 0.4531, 0.1227, 0.7018], ["Lu", 0.1078, 0.0731, 0.9376], ["N", 0.2046, 0.6732, 0.73], ["Sr", 0.7358, 0.1336, 0.949], ["O", 0.0637, 0.9971, 0.85], ["Lu", 0.0089, 0.8673, 0.6414], ["O", 0.1436, 0.5418, 0.7894], ["N", 0.1594, 0.8196, 0.6197], ["N", 0.3257, 0.625, 0.9562], ["O", 0.1622, 0.0952, 0.6592], ["Sr", 0.4321, 0.7725, 0.6995], ["Lu", 0.7841, 0.8002, 0.7043], ["Sr", 0.0533, 0.5733, 0.6419], ["O", 0.4159, 0.4798, 0.7736], ["O", 0.2432, 0.5625, 0.6722], ["Lu", 0.831, 0.1375, 0.8854], ["O", 0.8921, 0.9289, 0.6705], ["Lu", 0.2874, 0.0568, 0.8276], ["O", 0.0507, 0.8797, 0.9151], ["Sr", 0.5308, 0.4785, 0.8764], ["Sr", 0.7806, 0.5361, 0.8209], ["N", 0.6153, 0.2966, 0.9573], ["Sr", 0.394, 0.4391, 0.9395], ["Lu", 0.6822, 0.121, 0.8141], ["O", 0.0184, 0.0221, 0.6133], ["O", 0.6369, 0.0248, 0.677], ["N", 0.5774, 0.0648, 0.7452], ["Lu", 0.0276, 0.1812, 0.6404], ["O", 0.8543, 0.3162, 0.9076], ["N", 0.1558, 0.1908, 0.7937], ["Lu", 0.3545, 0.8799, 0.6376], ["O", 0.503, 0.4752, 0.6166], ["O", 0.6245, 0.0367, 0.9068], ["Lu", 0.4783, 0.9453, 0.8694], ["O", 0.3441, 0.2571, 0.8503], ["Sr", 0.0804, 0.3901, 0.9308], ["Lu", 0.3773, 0.551, 0.6423], ["O", 0.2726, 0.9311, 0.8632], ["N", 0.9998, 0.2375, 0.6828], ["O", 0.2868, 0.1939, 0.9152], ["N", 0.785, 0.3333, 0.7963], ["O", 0.6068, 0.7358, 0.7335], ["N", 0.7132, 0.8907, 0.9588], ["Lu", 0.1052, 0.4405, 0.7083], ["N", 0.4052, 0.7269, 0.6194], ["Sr", 0.7031, 0.2202, 0.6434], ["N", 0.5841, 0.6428, 0.6701]]}, "definitions": "The barrier for holes is the channel's valence edge less the insulator's, and that for electrons is the insulator's conduction edge less the channel's. By our own rule, the glass's valence edge passes over one filled level for every 20 anions, which in oxides usually puts it 0.2 to 0.7 eV under the highest, and with nitrogen can put it further. Its conduction edge passes over up to as many empty levels that are spread over fewer than ten atoms.", "notes_on_the_results": {"caveats": ["Half or more of this design's stacks partly crystallised, so its mean barriers aren't those of a wholly amorphous insulator."]}, "run_times": ["r²SCAN and HSE06 on the channel's crystal (4 atoms): 11 s on 16 vCPUs (Intel Xeon).", "melt, quench and vibrations of the glass with PET-MAD, 6 runs (100 atoms): 1,639 to 1,878 s each on 4 vCPUs (AMD EPYC).", "r²SCAN relaxation of the glass in the DFT code, 6 runs (100 atoms): 464 to 709 s each on 16 vCPUs (AMD EPYC, Intel Xeon).", "levels of the glass in the DFT code, once with HSE06 and twice with dielectric-dependent PBE0, 6 runs (100 atoms): 553 to 1,160 s each on 16 vCPUs (AMD EPYC, Intel Xeon).", "melt and quench of the insulator on the channel with PET-MAD, 10 runs (282 atoms): 758 to 1,729 s each on 16 vCPUs (AMD EPYC, Intel Xeon).", "r²SCAN relaxation of the stack in the DFT code, 10 runs (372 atoms): 607 to 1,514 s each on 16 vCPUs (AMD EPYC, Intel Xeon)."]}